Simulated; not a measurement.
{"step": "chain-C6* → CCCCC* + C*", "abbreviations": {"chain-C6": "a chain of bare carbon atoms, C6"}, "face": "tetragonal MoSi₂(112)", "about": "Part of a survey of atoms and small clusters of C, B, Si and P, some with N or O, which a precursor or co-reactant might leave in the thermal atomic layer deposition of MoSi2 on itself. The slab was cut from the crystal at rev-vdW-DF2's lattice (a = 3.215, c = 7.867 Å), and is 8.3 Å thick, with its lowest 57% of atoms held and Si outermost. In rev-vdW-DF2 it had the lowest surface energy of 19 endings of 9 low-index faces that aren't polar, each in its smallest cell, at chemical potentials midway between those of the film's equilibria with its two neighbouring solids. In rev-vdW-DF2's tests of this slab with Cl, CO and an adatom, a finer k-mesh than the energies' moved an energy of adsorption by up to 0.02 eV (1.8%), a wider cell (where the site was the same) by 0.03 eV (2.3%), and more held layers by 0.09 eV (7.4%), where the percentages are of those energies' mean size. Its outer atoms shift off their symmetric places, in patterns that lie within 0.02 eV a cell of one another. The film is taken to be this form of the crystal, though it may grow in another, or be amorphous.", "method": "Plane-wave PAW DFT in our DFT code. rev-vdW-DF2 made the structures and vibrations, from starts that learned potentials proposed, and r²SCAN+rVV10, optB88-vdW and RPBE are single points on those structures. optB88-vdW is close kin to rev-vdW-DF2, so their agreement shows little, and RPBE has no dispersion, so it binds large fragments too weakly. A star marks what is adsorbed. Each fragment is alone in its cell on a clean face, where a film that grows is crowded and rough. Energies are electronic, with no zero-point energy unless they say so. The slab is Mo24Si60, with its lowest 48 atoms held, in a cell of 1.24 nm² by 22.5 Å, with a dipole correction. Its k-mesh is 2×2 shifted for structures and 3×3 for energies, which are extrapolated from a Gaussian smearing of 0.2 eV. Each energy had a search for lower electronic states. rev-vdW-DF2's also tested for a magnet, and the other methods have spin only where it found one. Wavenumbers are with the slab held still, so by the reduced mass the stretch of a bond to one of its atoms is too low, by up to about half where that atom is much the lighter. Reactants and products are each at their lowest found, and apart, from runs that aren't among those timed here. Atoms count as bonded within 1.22 times the sum of their covalent radii plus 0.1 Å, and hollows of different stacking aren't told apart.", "search": "The learned potential PET-MAD began 18 scans and 40 guesses with the bonds half made, and refined the lowest, which it also tried at 24 other places. Another learned potential climbed from 32 copies of the lowest tops. DFT tried 1 of the lowest paths, and a lower one may exist. Moves between sites and conformers are taken to be faster than the step. One calculator jumped between all these structures, which is the likely cause of any warning on its trajectory's energy.", "known_errors": ["Against 15 barriers of small molecules on Ru, Rh, Ir and NiAl, derived from measurements (three are those of functionals that match molecular beams, one of them RPBE), the mean absolute error was 0.41 eV (46% of the mean size) in rev-vdW-DF2, 0.50 (55%) in r²SCAN+rVV10, 0.35 (39%) in optB88-vdW and 0.16 (18%) in RPBE. On average rev-vdW-DF2 put the 7 from the gas 0.56 eV (77%) too low, the 5 splittings on the surface 0.29 eV (31%) too low and the 3 recombinations 0.28 eV (22%) too high. In rev-vdW-DF2, 29 differences between them of over 0.2 eV (0.87 on average) were 58% off, and 86% had the right sign. So rev-vdW-DF2 missed our pass mark (0.2 eV and 25%, with differences under 50% off and 85% right in sign). RPBE met it. Trends between faces are barely tested. No measured case had a halogen, a precursor or a large ligand, or was on Mo or a silicide.", "No measured case had B, Si, P, a bare cluster or a C–C scission, and the error in an energy of formation grows with each atom.", "A random 162 steps were searched again on PET-MAD alone, about three times as hard and from another seed. In rev-vdW-DF2 its top was over 0.1 eV lower (about 14% of a typical barrier) in 24, and that much higher in 11. Only 10 of the lower ones were converged saddles that lead to the products, and those were at most 0.5 eV lower.", "As a test of the program alone, VASP made r²SCAN+rVV10 single points on the same structures for 1099 steps of smaller fragments without spin. Its barriers differed from our DFT code's by a mean 0.004 eV (0.6% of their mean size), and by at most 0.03."], "outcome": "On the lowest proposed path DFT couldn't converge this step's saddle, so the barrier is only an estimate, which may be too high or too low. The top is no stationary point: DFT relaxed it with its reacting coordinates held where PET-MAD's path was highest, and with springs on any other bond within the adsorbate that was about to part. ", "reaction_energy_eV": {"rev-vdW-DF2": 0.84, "r²SCAN+rVV10": 0.89, "optB88-vdW": 0.79, "RPBE": 0.81, "range": "0.10 eV, 12% of their mean size (0.10 eV without RPBE)", "signs": "agree"}, "in_rev-vdW-DF2": {"apart": {"chain-C6*": "C to 1 Mo and 2 Si; C to 1 Mo and 1 Si (×3); C to 1 Si; C to 2 Si", "C*": "C to 1 Mo and 2 Si", "CCCCC*": "C to 3 Si; C to 1 Mo and 1 Si (×3); C to 1 Mo and 2 Si"}, "at_the_top": {"bonds_to_the_slab_Å": {"C1–Si(s)": [1.83, 1.88, 2.06, 2.26], "C1–Mo(s)": [2.67], "C2–Si(s)": [1.83], "C2–Mo(s)": [2.17], "C3–Si(s)": [1.96], "C3–Mo(s)": [2.28], "C4–Si(s)": [1.91], "C4–Mo(s)": [2.34], "C5–Si(s)": [1.89], "C6–Si(s)": [1.85, 1.86]}, "own_bonds_Å": {"C2–C3": 1.4, "C3–C4": 1.46, "C4–C5": 1.45, "C5–C6": 1.41}, "bader_charge_e": -6.59, "bader_charges_e": {"C1": -2.11, "C2": -0.93, "C3": -0.63, "C4": -0.74, "C5": -0.69, "C6": -1.5}, "work_function_eV": {"clean": 4.58, "with_it": 4.61}, "d_band_centre_of_the_bonded_atoms_when_clean_eV": -0.28, "largest_move_of_a_slab_atom_Å": 1.07, "wavenumbers_cm-1": "365i 275 322 369 404 436 452 490 553 601 603 727 744 820 990 1128 1261 1302"}}, "doubts": ["Some of these results are doubtful; see the notes after them."], "notes_on_the_results": {"doubts": ["C* moves distant atoms of the slab by up to 0.43 Å, so its energy may include a change of the face itself.", "CCCCC* moves an atom of the slab by 1.08 Å, so it doesn't simply lie on the face as that was cut.", "The top moves an atom of the slab by 1.07 Å, so it doesn't simply lie on the face as that was cut."]}, "run_times": ["a search for a fragment's poses with the learned potential PET-MAD (90 atoms): 874 s on 16 vCPUs (Intel Xeon).", "a search for a step's saddles with the learned potential PET-MAD (90 atoms): 527 s on 16 vCPUs (AMD EPYC).", "rev-vdW-DF2 search for a saddle and its ends in our DFT code, with the learned potential PET-MAD choosing the steps, 2 runs (90 atoms): 144 to 3,046 s each on 16 vCPUs (AMD EPYC, Intel Xeon).", "rev-vdW-DF2 relaxation of a slab in our DFT code (84 atoms): 23 s on 16 vCPUs (AMD EPYC).", "rev-vdW-DF2 single point on a slab in our DFT code, with a search for lower electronic states, 3 runs (84 to 90 atoms): 14 to 176 s each on 16 vCPUs (AMD EPYC).", "r²SCAN+rVV10 single point on a slab in our DFT code, with a search for lower electronic states, 2 runs (84 to 90 atoms): 67 to 97 s each on 16 vCPUs (AMD EPYC).", "optB88-vdW single point on a slab in our DFT code, with a search for lower electronic states, 2 runs (84 to 90 atoms): 36 to 62 s each on 16 vCPUs (AMD EPYC, Intel Xeon).", "RPBE single point on a slab in our DFT code, with a search for lower electronic states, 2 runs (84 to 90 atoms): 15 to 38 s each on 16 vCPUs (AMD EPYC).", "searches for saddles and their ends with a learned potential, and not DFT (90 atoms): 28 s on one shared H100.", "rev-vdW-DF2 force constants of an adsorbate by finite differences in our DFT code (90 atoms): 514 s on 16 vCPUs (Intel Xeon)."]}